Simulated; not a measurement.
{"formula": "La7TcBr12", "space_group": "R-3", "property": "refractive index and optical absorption", "method": {"name": "r²SCAN+rVV10 by independent particles, moved to HSE06's gap, without excitons, local fields, phonons or spin–orbit coupling", "program": "dft", "known_error": "We have no test on magnets, and in our tests on 54 other crystals with direct gaps over 1.2 eV, it missed the refractive index measured below the gap by 3% on average."}, "notes": ["The onsets share the error of HSE06's gap. We have no test on such magnets, and in our tests on 44 magnetic insulators of 3d metals HSE06 missed the measured gap by 0.7 eV on average.", "The remaining notes are on the crystal's structure and ground state.", "r²SCAN+rVV10 can choose the wrong magnetic order, or give one to a crystal that really has none."], "caution": "Some of these results are doubtful; see the notes after them.", "values": {"refractive_index_at_long_wavelengths": 3.35, "electronic_permittivity": 11.2, "refractive_index_at_589_nm": 2.46, "refractive_index_at_589_nm_by_polarisation": {"across c": 2.53, "along c": 2.32}, "birefringence_at_long_wavelengths": 1.886, "birefringence_at_589_nm": 0.244, "abbe_number": null, "onset_of_direct_absorption_at_1_per_μm_eV": 0.39, "onset_above_band_gap_eV": 0.0, "onset_of_direct_absorption_at_10_per_μm_eV": 0.42, "direct_absorption_at_589_nm_per_μm": 11, "efficiency_of_an_ideal_solar_cell_0.5_μm_thick_by_direct_absorption_percent": 9.1}, "structure": {"cell": {"a": 15.407, "c": 10.295}, "sites": [["La", "3a", 0, 0, 0], ["La", "18f", 0.0434, 0.1653, 0.3405], ["Tc", "3b", 0, 0, 0.5], ["Br", "18f", 0.0254, 0.5883, 0.1627], ["Br", "18f", 0.0496, 0.1867, 0.8468]], "relaxed_in": "r²SCAN+rVV10", "starting_structure": "a calculated one from the Alexandria database"}, "ground_state": {"method": "r²SCAN+rVV10", "program": "dft", "energy_above_hull_meV_per_atom": 17, "magnetic_order": "antiferromagnetic"}, "notes_on_the_results": {"notes": ["Every transition is moved up by 0.16 eV, which makes the least direct gap 0.39 eV, as in HSE06. That is also its band gap.", "The transition across r²SCAN+rVV10's least direct gap is weak: its Kane energy 2|p|²/m is 0.50 eV, as a mean over polarisations (0.00 across c and 1.5 along c). No transition at that point up to 3.0 eV higher has a mean Kane energy of 1 eV. But absorption is strong just above that gap, so the transition across the least direct gap doesn't describe the edge.", "Some polarisation reaches 1 per μm at 0.39 eV, and at 0.77 eV all of them do, a spread of 0.38 eV. By axis, it is first reached at 0.76 eV across c and 0.39 eV along c.", "Up to 7 eV, the mean ε₂, smoothed by 0.1 eV, has 6 peaks, of which the lowest in energy and the most prominent are 10 at 0.5 eV, 4.3 at 0.9 eV, 3.9 at 2.7 eV and 6.6 at 4.1 eV.", "Light of 589 nm lies above the direct gap, so the index there is the real part of a complex one, which we haven't tested and which can change fast with the wavelength. The mean index rises by 0.4399 from 656 to 486 nm, for an Abbe number of 3.3, which doesn't count, since the crystal absorbs at or near those wavelengths.", "Sunlight (AM1.5G) offers 67.0 mA/cm² above the band gap of 0.39 eV, of which a film 500 nm thick on a mirror, with no reflection at its front, absorbs 65.7. With only the radiative loss of a perfect absorber with that gap, a film's efficiency would be 9.1%.", "In a magnet one shift for all transitions is crude, and those within an ion's own shell, which colour many such crystals, are missing. Its magnetic order, with its orbitals, has less symmetry than the given structure, and so adds to any difference between polarisations. Domains, or warmth, would average that part out. r²SCAN+rVV10 misplaces the f levels of La, so the transitions from or to them are unreliable.", "The order of its spins splits polarisations that the given structure makes alike, so the spread of the onsets is unsure, and the birefringence may owe something to that order.", "Where absorption is strong near so narrow a direct gap, a small error in that gap changes the index greatly, even at long wavelengths. So the index, the permittivity and any birefringence may be far off.", "The remaining notes are on the crystal's structure and ground state.", "In r²SCAN+rVV10, a gap as narrow as this crystal's is often half the real one, or less."]}, "run_times": {"this_property": ["HSE06 single point with band energies, 5 runs (40 atoms, 4 k-points, spin-polarised): from 4.2 min (bands at 9 k-points) to 12 min (bands at 17 k-points) on 32 vCPUs, summing to 35 min.", "PBEsol+U single point, 4 runs (40 atoms, 4 k-points, spin-polarised): 17 to 40 s each on 16 vCPUs, summing to 95 s.", "PBEsol+U search for the lowest filling of the orbitals (40 atoms, 4 k-points, spin-polarised, light settings): 67 s on 16 vCPUs (Intel Xeon).", "r²SCAN+rVV10 single point with independent-particle optics (40 atoms, 32 k-points, 593 bands, k·p interpolation between the k-points, spin-polarised): 20 min on 16 vCPUs (Intel Xeon).", "r²SCAN+rVV10 single point with independent-particle optics, with its SCF unconverged, 2 runs (40 atoms, 32 k-points, 1 k-point for the optics, 231 empty bands, spin-polarised): 56 to 79 min each on 16 vCPUs (Intel Xeon).", "r²SCAN+rVV10 single point with independent-particle optics (40 atoms, 32 k-points, 1 k-point for the optics, 231 empty bands, spin-polarised): 12 min on 32 vCPUs (AMD EPYC).", "Together these used 67 vCPU-hours."]}}